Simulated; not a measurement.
{"formula": "Ag2Cr3TaS8", "space_group": "R-3m", "property": "refractive index and optical absorption", "method": {"name": "r²SCAN by independent particles, moved to HSE06's gap, without excitons, local fields, phonons or spin–orbit coupling", "program": "dft", "known_error": "We have no test on magnets, and in our tests on 54 other crystals with direct gaps over 1.2 eV, it missed the refractive index measured below the gap by 3% on average."}, "notes": ["HSE06 can open a false gap in a magnetic chalcogenide, pnictide or intermetallic compound of V, Cr, Fe, Co or Ni that is really a metal, or make a real gap far too wide: in one of our tests three times the measured one.", "The onsets share the error of HSE06's gap. In our tests on 44 magnetic insulators of 3d metals, HSE06 missed the measured gap, mostly an edge of absorption, by 0.7 eV on average, and was usually too wide.", "The remaining notes are on the crystal's structure and ground state.", "r²SCAN can choose the wrong magnetic order, or give one to a crystal that really has none."], "caution": "Some of these results are doubtful; see the notes after them.", "structure": {"cell": {"a": 7.308, "c": 17.527}, "sites": [["Ag", "6c", 0, 0, 0.3724], ["Cr", "9d", 0.5, 0, 0.5], ["Ta", "3a", 0, 0, 0], ["S", "6c", 0, 0, 0.2337], ["S", "18h", 0.151, 0.849, 0.088]], "relaxed_in": "r²SCAN", "starting_structure": "a calculated one from the Materials Project"}, "values": {"refractive_index_at_long_wavelengths": 3.38, "electronic_permittivity": 11.4, "refractive_index_at_589_nm": 3.38, "refractive_index_at_589_nm_by_polarisation": {"across c": 3.37, "along c": 3.4}, "birefringence_at_long_wavelengths": 0.092, "birefringence_at_589_nm": 0.03, "abbe_number": null, "onset_of_direct_absorption_at_1_per_μm_eV": 0.86, "onset_above_band_gap_eV": 0.19, "onset_of_direct_absorption_at_10_per_μm_eV": 1.32, "direct_absorption_at_589_nm_per_μm": 16, "efficiency_of_an_ideal_solar_cell_0.5_μm_thick_by_direct_absorption_percent": 19.7}, "ground_state": {"method": "r²SCAN", "program": "dft", "energy_above_hull_meV_per_atom": 3, "magnetic_order": "antiferromagnetic"}, "notes_on_the_results": {"notes": ["Every transition is moved up by 0.41 eV, which makes the least direct gap 0.67 eV, as in HSE06. That is also its band gap.", "The transition across r²SCAN's least direct gap is weak: its Kane energy 2|p|²/m is 0.09 eV, as a mean over polarisations (0.00 across c and 0.26 along c). The first transition at that point whose mean Kane energy is 1 eV or more lies 0.29 eV higher.", "The polarisations' onsets lie close together: their spread, from where one reaches 1 per μm to where all do, is 0.01 eV.", "Up to 8 eV, the mean ε₂, smoothed, has a peak of 12 at 3.1 eV.", "Light of 589 nm lies above the direct gap, so the index there is the real part of a complex one, which we haven't tested and which can change fast with the wavelength. The mean index rises by 0.1387 from 656 to 486 nm, for an Abbe number of 17.2, which doesn't count, since the crystal absorbs at or near those wavelengths.", "Sunlight (AM1.5G) offers 61.1 mA/cm² above the band gap of 0.67 eV, of which a film 500 nm thick on a mirror, with no reflection at its front, absorbs 54.0. With only the radiative loss of a perfect absorber with that gap, a film's efficiency would be 19.7%. That is as uncertain as the absorption near the edge.", "The shift exceeds the gap that it corrects, so the strength of the absorption near the edge is uncertain. Where that absorption is strong, the index is uncertain too, even at long wavelengths. In a magnet one shift for all transitions is crude, and those within an ion's own shell, which colour many such crystals, are missing.", "The remaining notes are on the crystal's structure and ground state.", "The ground state's band edges weren't searched for again with spin–orbit coupling, so its gap with that may be too wide.", "Calculated moments can open a gap as narrow as this crystal's in one that is really a metal, as r²SCAN's do in TaSe₂, though a real gap may also be wider."]}, "run_times": {"this_property": ["HSE06 single point with band energies, 2 runs (28 atoms, 16 k-points, spin-polarised): 92 s (bands at 1 k-point) and 1.8 min (bands at 3 k-points) on 16 vCPUs (AMD EPYC).", "PBEsol+U single point, 6 runs (28 atoms, 4 k-points, spin-polarised): 14 to 25 s each on 4 vCPUs (AMD EPYC), summing to 1.8 min.", "PBEsol+U search for the lowest filling of the orbitals (28 atoms, 4 k-points, spin-polarised, light settings): 8 s on 4 vCPUs (AMD EPYC).", "HSE06 single point with band energies (28 atoms, 16 k-points, bands at 1 k-point, spin-polarised): 3.2 min on 32 vCPUs (AMD EPYC).", "r²SCAN single point with independent-particle optics, 2 runs (28 atoms, 98 k-points, spin-polarised): 40 s (1 k-point for the optics, 74 empty bands) and 19 min (145 empty bands) on 16 vCPUs (AMD EPYC).", "Together these used 7.9 vCPU-hours."]}}